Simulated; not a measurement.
{"formula": "LaAg2Al", "space_group": "P6_3/mmc", "property": "relaxed structure and formation energy", "method": {"name": "r²SCAN", "program": "dft", "known_error": "On alloys and other crystals with few anions or none in our tests, it missed measured formation enthalpies by 0.05 eV per atom and volumes by 1.5% on average. Its competing phases and elements may have used any of our builds. Put on one zero, their energies agreed within 0.13 meV per atom in nine of ten, but about one magnetic run in fifty ended in another state."}, "notes": ["The hull is built from a list of measured and predicted phases of these elements, in the same method. Most of those were relaxed by a learned potential and then loosely by DFT, which in a few left the potential's cell as it was.", "In our tests the cohesive energies of 22 transition metals missed by 0.4 eV per atom on average, and a compound carries its elements' errors in proportion.", "The states at the Fermi level are averaged over about 0.1 eV.", "The formation energy is relative to double hcp La, fcc Ag and fcc Al."], "values": {"formation_energy_eV_per_atom": -0.294, "energy_above_hull_meV_per_atom": 73, "cohesive_energy_eV_per_atom": 3.61, "band_gap_eV": 0.0, "states_at_fermi_level_per_eV_per_atom": 1.01, "unenhanced_sommerfeld_coefficient_mJ_per_K2_per_mol_of_atoms": 2.39, "density_g_per_cm3": 6.88, "volume_Å3_per_atom": 23.02, "magnetic_order": "none", "dimensions_of_bonding": 3, "is_polar": false, "nearest_neighbours_Å": {"Ag–Al": 2.73, "La–Ag": 3.2}, "neighbours": {"La": "8 Ag (2 at 3.20 and 6 at 3.23 Å) and 6 Al at 3.66 Å", "Ag": "3 Al at 2.73 Å, 3 Ag at 2.97 Å and 4 La (1 at 3.20 and 3 at 3.23 Å)", "Al": "6 Ag at 2.73 Å and 6 La at 3.66 Å [distorted icosahedron]"}, "lowest_mixture_of_other_formulas": [{"formula": "LaAgAl", "space_group": "Imm2", "share_of_atoms": 0.407, "formation_energy_eV_per_atom": -0.439, "structure_is_by_analogy": true}, {"formula": "La14Ag51", "space_group": "P-6", "share_of_atoms": 0.319, "formation_energy_eV_per_atom": -0.253, "structure_is_from": "the Materials Project"}, {"formula": "La2Ag5Al5", "space_group": "Pmmm", "share_of_atoms": 0.275, "formation_energy_eV_per_atom": -0.394, "structure_is_from": "Alexandria"}], "energy_above_that_mixture_meV_per_atom": 73}, "structure": {"cell": {"a": 4.59, "c": 10.093}, "sites": [["La", "2c", "1/3", "2/3", 0.25], ["Ag", "4f", "1/3", "2/3", 0.5666], ["Al", "2a", 0, 0, 0]], "relaxed_in": "r²SCAN", "before_relaxation": {"source": "a guess, made by putting other elements into a known structure and scaling its cell", "space_group": "P6_3/mmc", "cell": {"a": 4.511, "c": 10.53}, "sites": [["La", "2c", "1/3", "2/3", 0.25], ["Ag", "4f", "1/3", "2/3", 0.5402], ["Al", "2a", 0, 0, 0]]}}, "notes_on_the_results": {"notes": ["DFT reaches this structure both by itself and after a learned potential has taken the relaxation's first steps. No distortion of lower symmetry was looked for, except any that an order of spins or orbitals brings, so the crystal may be unstable against one.", "Another structure of this formula, one from Alexandria in space group Pnma, lies 30 meV per atom below the crystal. That structure has a formation energy of −0.325 eV per atom and 22.3 Å³ per atom, and is listed with 16 atoms in its primitive cell. On its own mesh of k-points, that structure's gap is zero in r²SCAN.", "No lower state came from starting with parallel or opposed spins. The first, coarse run had moments, which died in the relaxation."]}, "run_times": {"relaxation_and_ground_state": ["The learned potential PET-MAD, first guess at the structure, which DFT may not use (8 atoms): 10 s on 4 vCPUs (Intel Xeon).", "r²SCAN single point, 8 runs (8 atoms): from 11 s (256 k-points, light settings) to 25 s (256 k-points, spin-polarised, light settings) on 4 vCPUs (Intel Xeon), summing to 2.2 min.", "r²SCAN single point, 3 runs (16 atoms, 128 k-points, spin-polarised, light settings): 16 to 30 s each on 16 vCPUs (Intel Xeon), summing to 74 s.", "r²SCAN relaxation, 5 runs (8 atoms): from 11 s (605 k-points, 7 steps) to 66 s (256 k-points, spin-polarised, 8 steps) on 16 vCPUs (Intel Xeon), summing to 3.6 min.", "r²SCAN relaxation, 2 runs (8 atoms, 108 k-points, spin-polarised, 5 steps): 38 to 55 s each on 4 vCPUs (Intel Xeon).", "r²SCAN single point with band energies (8 atoms, 324 k-points, bands at 114 k-points): 27 s on 4 vCPUs (Intel Xeon).", "Together these used 95 vCPU-minutes."]}}